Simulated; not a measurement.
{"material": "amorphous Be₂Y₂O₅ on GaN", "family": "amorphous insulators on GaN and silicon carbide", "design": {"channel": "GaN", "host": "Be", "guest": "Y", "share": 0.5, "nitrogen": 0}, "what": "one periodic stack of amorphous Be₂Y₂O₅ and GaN(0001), with two interfaces", "formula": "Be28Ga120Y28H18N120O79", "method": "Quenched from the melt with the learned potential PET-MAD, and partly relaxed in r²SCAN with the channel's inner planes held. The barriers use this stack's line-up, HSE06 edges for the channel, and dielectric-dependent PBE0 edges for the vibrating glass. The channel is two mirrored halves, whose backs are capped with hydrogen and face each other across a gap.", "check_against_measurements": {"summary": "Barriers for holes were compared with 18 photoemission values from three groups, mostly of simple oxides on GaN. A change of insulator within one group's values was 0.63 eV off, against 1.03 eV for predicting no change, but among the metal oxides alone it was hardly better than predicting no change. Barriers for electrons failed the same check (1.6 eV off, no better than no change), and oxynitrides, the interface's own dipole and the other properties are unchecked.", "properties": {"barrier for holes": {"bar": "missed, with an error in a change of 0.63 eV, where 0.5 was allowed and predicting no change gives 1.03", "least_change_taken_as_resolved": "0.65 eV"}}, "failed": {"barrier for electrons": "an error in a change of 1.63 eV, against a bar of 0.50 and 1.60 for predicting no change"}}, "known_limit": "Against 12 measured cases on GaN and SiC, ten of this method's conduction edges were within about 0.8 eV, as often high as low. MgO's was about 3 eV too low, and that of an oxide of Al and Ti 1.5 eV too high. So a change in the barrier for electrons between insulators was no better than predicting none.", "caveats": ["By our own rule, a cell is partly crystallised if its cations' strongest Bragg peak is over half a perfect crystal's. Glassy ones have 0.15 to 0.4 of it, and some lie between.", "The hybrid's gaps of these glasses can miss those of real films by about 2 eV either way. Silica's is 9.9 eV against a measured 8.9 (Afanas'ev and Stesmans, 2000), and MgO's barriers on GaN are 2.3 eV for holes and 0.1 for electrons, against a measured 1.2 and 2.8 (Supardan and colleagues, 2019)."], "quench_ps": 13.8, "partly_crystallised": false, "strongest_bragg_peak_of_the_cations": 0.154, "barriers_ev": {"electrons": 1.633, "holes": 1.791}, "r2scan_gap_at_one_k_point_ev": 2.343, "largest_force_left_ev_angstrom": 0.242, "structure_from_learned_potential": {"lattice_angstrom": [[9.567, 5.524, 0.0], [-9.567, 5.524, 0.0], [0.0, 0.0, 45.965]], "sites_fractional": [["Ga", 0.0009, 0.5029, 0.6109], ["Ga", 0.1698, 0.8342, 0.6116], ["Ga", 0.9945, 0.9972, 0.6104], ["Ga", 0.1665, 0.3367, 0.6095], ["Ga", 0.3393, 0.6647, 0.6096], ["Ga", 0.3287, 0.1604, 0.614], ["Ga", 0.4958, 0.4943, 0.6109], ["Ga", 0.6632, 0.834, 0.609], ["Ga", 0.5028, 0.0046, 0.6106], ["Ga", 0.6638, 0.3293, 0.6096], ["Ga", 0.8292, 0.6656, 0.6086], ["Ga", 0.831, 0.1677, 0.6126], ["N", 0.1709, 0.6678, 0.5974], ["N", 0.3331, 0.9992, 0.5972], ["N", 0.1635, 0.1647, 0.5982], ["N", 0.3342, 0.499, 0.5947], ["N", 0.4997, 0.8366, 0.5963], ["N", 0.4951, 0.3269, 0.5972], ["N", 0.6605, 0.6649, 0.596], ["N", 0.8308, 0.0016, 0.5967], ["N", 0.6682, 0.1666, 0.5956], ["N", 0.8324, 0.4998, 0.5966], ["N", 0.0019, 0.8326, 0.5969], ["N", 0.9961, 0.3335, 0.5972], ["Ga", 0.1674, 0.667, 0.5544], ["Ga", 0.3335, 0.0004, 0.5546], ["Ga", 0.1671, 0.1665, 0.5548], ["Ga", 0.3338, 0.5, 0.5533], ["Ga", 0.4999, 0.8341, 0.5538], ["Ga", 0.4988, 0.332, 0.5546], ["Ga", 0.665, 0.666, 0.5537], ["Ga", 0.8332, 0.001, 0.5541], ["Ga", 0.6673, 0.1665, 0.5538], ["Ga", 0.8332, 0.4995, 0.5539], ["Ga", 0.001, 0.8335, 0.5541], ["Ga", 0.9989, 0.3329, 0.5544], ["N", 0.0, 0.5, 0.54], ["N", 0.1667, 0.8333, 0.54], ["N", 0.0, 0.0, 0.54], ["N", 0.1667, 0.3333, 0.54], ["N", 0.3333, 0.6667, 0.54], ["N", 0.3333, 0.1667, 0.54], ["N", 0.5, 0.5, 0.54], ["N", 0.6667, 0.8333, 0.54], ["N", 0.5, 0.0, 0.54], ["N", 0.6667, 0.3333, 0.54], ["N", 0.8333, 0.6667, 0.54], ["N", 0.8333, 0.1667, 0.54], ["Ga", 0.0, 0.5, 0.4974], ["Ga", 0.1667, 0.8333, 0.4974], ["Ga", 0.0, 0.0, 0.4974], ["Ga", 0.1667, 0.3333, 0.4974], ["Ga", 0.3333, 0.6667, 0.4974], ["Ga", 0.3333, 0.1667, 0.4974], ["Ga", 0.5, 0.5, 0.4974], ["Ga", 0.6667, 0.8333, 0.4974], ["Ga", 0.5, 0.0, 0.4974], ["Ga", 0.6667, 0.3333, 0.4974], ["Ga", 0.8333, 0.6667, 0.4974], ["Ga", 0.8333, 0.1667, 0.4974], ["N", 0.1667, 0.6667, 0.4835], ["N", 0.3333, 1.0, 0.4835], ["N", 0.1667, 0.1667, 0.4835], ["N", 0.3333, 0.5, 0.4835], ["N", 0.5, 0.8333, 0.4835], ["N", 0.5, 0.3333, 0.4835], ["N", 0.6667, 0.6667, 0.4835], ["N", 0.8333, 1.0, 0.4835], ["N", 0.6667, 0.1667, 0.4835], ["N", 0.8333, 0.5, 0.4835], ["N", 0.0, 0.8333, 0.4835], ["N", 1.0, 0.3333, 0.4835], ["Ga", 0.1667, 0.6667, 0.4409], ["Ga", 0.3333, 1.0, 0.4409], ["Ga", 0.1667, 0.1667, 0.4409], ["Ga", 0.3333, 0.5, 0.4409], ["Ga", 0.5, 0.8333, 0.4409], ["Ga", 0.5, 0.3333, 0.4409], ["Ga", 0.6667, 0.6667, 0.4409], ["Ga", 0.8333, 1.0, 0.4409], ["Ga", 0.6667, 0.1667, 0.4409], ["Ga", 0.8333, 0.5, 0.4409], ["Ga", 0.0, 0.8333, 0.4409], ["Ga", 1.0, 0.3333, 0.4409], ["N", 0.0, 0.5, 0.427], ["N", 0.1667, 0.8333, 0.427], ["N", 0.0, 0.0, 0.427], ["N", 0.1667, 0.3333, 0.427], ["N", 0.3333, 0.6667, 0.427], ["N", 0.3333, 0.1667, 0.427], ["N", 0.5, 0.5, 0.427], ["N", 0.6667, 0.8333, 0.427], ["N", 0.5, 0.0, 0.427], ["N", 0.6667, 0.3333, 0.427], ["N", 0.8333, 0.6667, 0.427], ["N", 0.8333, 0.1667, 0.427], ["Ga", 0.0, 0.5, 0.3844], ["Ga", 0.1667, 0.8333, 0.3844], ["Ga", 0.0, 0.0, 0.3844], ["Ga", 0.1667, 0.3333, 0.3844], ["Ga", 0.3333, 0.6667, 0.3844], ["Ga", 0.3333, 0.1667, 0.3844], ["Ga", 0.5, 0.5, 0.3844], ["Ga", 0.6667, 0.8333, 0.3844], ["Ga", 0.5, 0.0, 0.3844], ["Ga", 0.6667, 0.3333, 0.3844], ["Ga", 0.8333, 0.6667, 0.3844], ["Ga", 0.8333, 0.1667, 0.3844], ["N", 0.1667, 0.6667, 0.3705], ["N", 0.3333, 1.0, 0.3705], ["N", 0.1667, 0.1667, 0.3705], ["N", 0.3333, 0.5, 0.3705], ["N", 0.5, 0.8333, 0.3705], ["N", 0.5, 0.3333, 0.3705], ["N", 0.6667, 0.6667, 0.3705], ["N", 0.8333, 1.0, 0.3705], ["N", 0.6667, 0.1667, 0.3705], ["N", 0.8333, 0.5, 0.3705], ["N", 0.0, 0.8333, 0.3705], ["N", 1.0, 0.3333, 0.3705], ["H", 0.3333, 1.0, 0.3483], ["H", 0.1667, 0.1667, 0.3483], ["H", 0.3333, 0.5, 0.3483], ["H", 0.5, 0.8333, 0.3483], ["H", 0.6667, 0.6667, 0.3483], ["H", 0.6667, 0.1667, 0.3483], ["H", 0.8333, 0.5, 0.3483], ["H", 0.0, 0.8333, 0.3483], ["H", 1.0, 0.3333, 0.3483], ["Ga", 0.0041, 0.4997, 0.0026], ["Ga", 0.1654, 0.8342, 0.9998], ["Ga", 0.0066, 0.0052, 0.9972], ["Ga", 0.1629, 0.3349, 0.999], ["Ga", 0.3326, 0.6708, 0.0033], ["Ga", 0.3394, 0.1682, 0.9986], ["Ga", 0.4909, 0.4973, 0.0019], ["Ga", 0.6618, 0.8334, 0.998], ["Ga", 0.4971, 0.9974, 0.9991], ["Ga", 0.6719, 0.335, 0.999], ["Ga", 0.8216, 0.662, 0.0], ["Ga", 0.8334, 0.1658, 0.0006], ["N", 0.1649, 0.6711, 0.0152], ["N", 0.3329, 0.0003, 0.0138], ["N", 0.1718, 0.1704, 0.0121], ["N", 0.3245, 0.4987, 0.0153], ["N", 0.5029, 0.8383, 0.0151], ["N", 0.504, 0.3333, 0.0136], ["N", 0.6591, 0.6668, 0.014], ["N", 0.8359, 0.9975, 0.0119], ["N", 0.664, 0.1648, 0.013], ["N", 0.8344, 0.5015, 0.014], ["N", 0.9945, 0.8325, 0.0119], ["N", 0.9987, 0.3302, 0.0155], ["Ga", 0.1665, 0.6677, 0.0572], ["Ga", 0.3338, 0.0001, 0.0562], ["Ga", 0.1676, 0.1674, 0.0556], ["Ga", 0.3315, 0.4992, 0.0571], ["Ga", 0.5015, 0.8349, 0.0568], ["Ga", 0.5007, 0.3327, 0.0562], ["Ga", 0.6657, 0.6673, 0.0564], ["Ga", 0.8338, 0.9991, 0.0554], ["Ga", 0.666, 0.1663, 0.056], ["Ga", 0.833, 0.5, 0.0565], ["Ga", 0.9993, 0.8335, 0.0555], ["Ga", 0.0004, 0.3327, 0.0571], ["N", 0.0, 0.5, 0.0704], ["N", 0.1667, 0.8333, 0.0704], ["N", 0.0, 0.0, 0.0704], ["N", 0.1667, 0.3333, 0.0704], ["N", 0.3333, 0.6667, 0.0704], ["N", 0.3333, 0.1667, 0.0704], ["N", 0.5, 0.5, 0.0704], ["N", 0.6667, 0.8333, 0.0704], ["N", 0.5, 0.0, 0.0704], ["N", 0.6667, 0.3333, 0.0704], ["N", 0.8333, 0.6667, 0.0704], ["N", 0.8333, 0.1667, 0.0704], ["Ga", 0.0, 0.5, 0.113], ["Ga", 0.1667, 0.8333, 0.113], ["Ga", 0.0, 0.0, 0.113], ["Ga", 0.1667, 0.3333, 0.113], ["Ga", 0.3333, 0.6667, 0.113], ["Ga", 0.3333, 0.1667, 0.113], ["Ga", 0.5, 0.5, 0.113], ["Ga", 0.6667, 0.8333, 0.113], ["Ga", 0.5, 0.0, 0.113], ["Ga", 0.6667, 0.3333, 0.113], ["Ga", 0.8333, 0.6667, 0.113], ["Ga", 0.8333, 0.1667, 0.113], ["N", 0.1667, 0.6667, 0.1269], ["N", 0.3333, 1.0, 0.1269], ["N", 0.1667, 0.1667, 0.1269], ["N", 0.3333, 0.5, 0.1269], ["N", 0.5, 0.8333, 0.1269], ["N", 0.5, 0.3333, 0.1269], ["N", 0.6667, 0.6667, 0.1269], ["N", 0.8333, 1.0, 0.1269], ["N", 0.6667, 0.1667, 0.1269], ["N", 0.8333, 0.5, 0.1269], ["N", 0.0, 0.8333, 0.1269], ["N", 1.0, 0.3333, 0.1269], ["Ga", 0.1667, 0.6667, 0.1695], ["Ga", 0.3333, 1.0, 0.1695], ["Ga", 0.1667, 0.1667, 0.1695], ["Ga", 0.3333, 0.5, 0.1695], ["Ga", 0.5, 0.8333, 0.1695], ["Ga", 0.5, 0.3333, 0.1695], ["Ga", 0.6667, 0.6667, 0.1695], ["Ga", 0.8333, 1.0, 0.1695], ["Ga", 0.6667, 0.1667, 0.1695], ["Ga", 0.8333, 0.5, 0.1695], ["Ga", 0.0, 0.8333, 0.1695], ["Ga", 1.0, 0.3333, 0.1695], ["N", 0.0, 0.5, 0.1834], ["N", 0.1667, 0.8333, 0.1834], ["N", 0.0, 0.0, 0.1834], ["N", 0.1667, 0.3333, 0.1834], ["N", 0.3333, 0.6667, 0.1834], ["N", 0.3333, 0.1667, 0.1834], ["N", 0.5, 0.5, 0.1834], ["N", 0.6667, 0.8333, 0.1834], ["N", 0.5, 0.0, 0.1834], ["N", 0.6667, 0.3333, 0.1834], ["N", 0.8333, 0.6667, 0.1834], ["N", 0.8333, 0.1667, 0.1834], ["Ga", 0.0, 0.5, 0.226], ["Ga", 0.1667, 0.8333, 0.226], ["Ga", 0.0, 0.0, 0.226], ["Ga", 0.1667, 0.3333, 0.226], ["Ga", 0.3333, 0.6667, 0.226], ["Ga", 0.3333, 0.1667, 0.226], ["Ga", 0.5, 0.5, 0.226], ["Ga", 0.6667, 0.8333, 0.226], ["Ga", 0.5, 0.0, 0.226], ["Ga", 0.6667, 0.3333, 0.226], ["Ga", 0.8333, 0.6667, 0.226], ["Ga", 0.8333, 0.1667, 0.226], ["N", 0.1667, 0.6667, 0.2399], ["N", 0.3333, 1.0, 0.2399], ["N", 0.1667, 0.1667, 0.2399], ["N", 0.3333, 0.5, 0.2399], ["N", 0.5, 0.8333, 0.2399], ["N", 0.5, 0.3333, 0.2399], ["N", 0.6667, 0.6667, 0.2399], ["N", 0.8333, 1.0, 0.2399], ["N", 0.6667, 0.1667, 0.2399], ["N", 0.8333, 0.5, 0.2399], ["N", 0.0, 0.8333, 0.2399], ["N", 1.0, 0.3333, 0.2399], ["H", 0.3333, 1.0, 0.2621], ["H", 0.1667, 0.1667, 0.2621], ["H", 0.3333, 0.5, 0.2621], ["H", 0.5, 0.8333, 0.2621], ["H", 0.6667, 0.6667, 0.2621], ["H", 0.6667, 0.1667, 0.2621], ["H", 0.8333, 0.5, 0.2621], ["H", 0.0, 0.8333, 0.2621], ["H", 1.0, 0.3333, 0.2621], ["O", 0.3838, 0.662, 0.6491], ["O", 0.1641, 0.6454, 0.7961], ["Be", 0.2608, 0.974, 0.8156], ["Y", 0.5039, 0.6841, 0.7963], ["Y", 0.7288, 0.7466, 0.9263], ["Y", 0.7897, 0.5023, 0.6763], ["Y", 0.8568, 0.9609, 0.763], ["O", 0.0138, 0.5392, 0.6512], ["Y", 0.4554, 0.291, 0.8201], ["O", 0.6625, 0.4758, 0.8018], ["Y", 0.5825, 0.0121, 0.7869], ["Y", 0.991, 0.7433, 0.8746], ["Y", 0.4412, 0.0598, 0.8759], ["O", 0.9567, 0.3709, 0.7845], ["O", 0.669, 0.3161, 0.6494], ["O", 0.1833, 0.3833, 0.6478], ["O", 0.4424, 0.766, 0.915], ["O", 0.3134, 0.9335, 0.7868], ["O", 0.9059, 0.3466, 0.9183], ["Y", 0.3639, 0.6406, 0.7244], ["Be", 0.7014, 0.4105, 0.8756], ["O", 0.3027, 0.0094, 0.9141], ["Be", 0.9174, 0.8134, 0.8204], ["O", 0.4163, 0.7874, 0.7663], ["Be", 0.5686, 0.868, 0.8979], ["O", 0.8703, 0.6636, 0.8332], ["O", 0.202, 0.6655, 0.6928], ["Y", 0.0967, 0.1351, 0.8402], ["O", 0.5877, 0.2685, 0.8982], ["O", 0.9105, 0.7123, 0.7018], ["O", 0.6037, 0.0206, 0.8912], ["O", 0.4789, 0.9754, 0.9571], ["Y", 0.6289, 0.4627, 0.753], ["Y", 0.6906, 0.1709, 0.9295], ["O", 0.6352, 0.8308, 0.9578], ["O", 0.6889, 0.344, 0.9578], ["O", 0.6739, 0.8247, 0.8869], ["O", 0.0926, 0.1316, 0.7528], ["O", 0.9696, 0.801, 0.9199], ["O", 0.0585, 0.0326, 0.9555], ["O", 0.4916, 0.8531, 0.8305], ["O", 0.5311, 0.0268, 0.6505], ["O", 0.2241, 0.3604, 0.7887], ["O", 0.514, 0.8329, 0.6956], ["Be", 0.8364, 0.7746, 0.7186], ["Be", 0.6918, 0.5732, 0.8318], ["O", 0.8001, 0.6722, 0.6481], ["Y", 0.5285, 0.3729, 0.9348], ["Be", 0.3402, 0.4994, 0.6597], ["O", 0.9351, 0.9128, 0.8456], ["O", 0.3684, 0.1505, 0.9584], ["Be", 0.8717, 0.7135, 0.7692], ["O", 0.1242, 0.3178, 0.9571], ["Y", 0.8953, 0.547, 0.9369], ["Be", 0.5846, 0.23, 0.7181], ["Y", 0.7193, 0.914, 0.8433], ["O", 0.2546, 0.2373, 0.9195], ["Be", 0.9741, 0.3322, 0.95], ["Y", 0.8448, 0.2861, 0.7405], ["O", 0.7685, 0.1497, 0.8208], ["Be", 0.0735, 0.1657, 0.7204], ["O", 0.1766, 0.8657, 0.9597], ["Be", 0.1026, 0.5074, 0.7757], ["O", 0.1855, 0.8905, 0.7206], ["O", 0.7944, 0.3621, 0.8523], ["O", 0.7613, 0.7161, 0.7484], ["O", 0.3134, 0.4687, 0.6951], ["Be", 0.8022, 0.8105, 0.653], ["Be", 0.4735, 0.8199, 0.9483], ["Y", 0.0756, 0.4112, 0.6839], ["Be", 0.6699, 0.1812, 0.6618], ["O", 0.1811, 0.1493, 0.7033], ["O", 0.5393, 0.1574, 0.8321], ["Be", 0.0703, 0.8991, 0.9431], ["O", 0.9717, 0.2171, 0.711], ["O", 0.8447, 0.1862, 0.9613], ["Y", 0.266, 0.714, 0.8408], ["Be", 0.9324, 0.2452, 0.8094], ["O", 0.8929, 0.5875, 0.7649], ["Be", 0.6999, 0.2198, 0.8378], ["O", 0.4576, 0.4619, 0.65], ["O", 0.9136, 0.4522, 0.7069], ["O", 0.3474, 0.692, 0.9645], ["O", 0.1496, 0.5329, 0.7444], ["O", 0.4325, 0.4518, 0.9646], ["Y", 0.876, 0.4953, 0.8096], ["Be", 0.2085, 0.4226, 0.8183], ["Y", 0.0191, 0.383, 0.8774], ["O", 0.9429, 0.9512, 0.6496], ["Y", 0.3339, 0.5358, 0.9348], ["Y", 0.2685, 0.0727, 0.7511], ["O", 0.2407, 0.9021, 0.8464], ["Be", 0.5176, 0.7732, 0.6647], ["O", 0.67, 0.8308, 0.6519], ["O", 0.3351, 0.5558, 0.8295], ["O", 0.0876, 0.6135, 0.8696], ["O", 0.1813, 0.8281, 0.6534], ["O", 0.6465, 0.2673, 0.7521], ["O", 0.6041, 0.4511, 0.8552], ["Y", 0.0863, 0.9475, 0.6818], ["Be", 0.289, 0.7848, 0.7806], ["Y", 0.3888, 0.2984, 0.6844], ["O", 0.0535, 0.198, 0.8815], ["O", 0.4529, 0.5431, 0.7574], ["O", 0.8738, 0.9256, 0.7119], ["O", 0.0182, 0.4849, 0.9634], ["O", 0.5351, 0.5526, 0.913], ["O", 0.6641, 0.1672, 0.698], ["Be", 0.3347, 0.9766, 0.9474], ["O", 0.0626, 0.3423, 0.8319], ["Be", 0.1381, 0.6784, 0.6638], ["O", 0.8151, 0.1739, 0.653], ["Y", 0.0516, 0.6604, 0.7273], ["Y", 0.7579, 0.0259, 0.6915], ["Be", 0.3523, 0.3964, 0.7687], ["Y", 0.4674, 0.5369, 0.8677], ["Y", 0.3876, 0.9492, 0.687], ["O", 0.7781, 0.6302, 0.9606], ["O", 0.2481, 0.4555, 0.8914], ["O", 0.9754, 0.1326, 0.7992], ["O", 0.2446, 0.1022, 0.8111], ["Be", 0.2153, 0.2919, 0.8884], ["O", 0.6889, 0.8874, 0.7945], ["O", 0.8066, 0.548, 0.895], ["Be", 0.103, 0.2133, 0.7799], ["O", 0.7348, 0.0599, 0.7495], ["O", 0.9483, 0.8421, 0.7883], ["O", 0.4099, 0.2967, 0.7686], ["Be", 0.2878, 0.1244, 0.9286], ["O", 0.3139, 0.2966, 0.8581], ["O", 0.3008, 0.1204, 0.6537], ["O", 0.6304, 0.6769, 0.833], ["O", 0.4215, 0.1299, 0.7148], ["Be", 0.1298, 0.1909, 0.943], ["O", 0.6053, 0.3968, 0.7066]]}, "structure_after_r2scan": {"lattice_angstrom": [[9.567, 5.524, 0.0], [-9.567, 5.524, 0.0], [0.0, 0.0, 45.965]], "sites_fractional": [["Ga", 0.0045, 0.505, 0.6114], ["Ga", 0.1715, 0.8366, 0.6112], ["Ga", 0.9972, 0.999, 0.6103], ["Ga", 0.1696, 0.3394, 0.6106], ["Ga", 0.3429, 0.6669, 0.6097], ["Ga", 0.3296, 0.1628, 0.6138], ["Ga", 0.4992, 0.4956, 0.6105], ["Ga", 0.6665, 0.8353, 0.609], ["Ga", 0.5042, 0.0069, 0.6109], ["Ga", 0.6664, 0.3309, 0.6099], ["Ga", 0.8319, 0.6664, 0.6085], ["Ga", 0.8322, 0.1677, 0.6121], ["N", 0.174, 0.67, 0.5975], ["N", 0.3349, 0.0018, 0.5972], ["N", 0.1651, 0.1674, 0.5982], ["N", 0.3366, 0.5005, 0.595], ["N", 0.503, 0.8392, 0.5966], ["N", 0.4974, 0.3278, 0.5972], ["N", 0.6635, 0.6663, 0.5959], ["N", 0.8333, 0.0023, 0.5964], ["N", 0.6694, 0.168, 0.5955], ["N", 0.8355, 0.5009, 0.5968], ["N", 0.0035, 0.834, 0.5966], ["N", 0.9993, 0.3355, 0.5977], ["Ga", 0.1678, 0.6673, 0.5545], ["Ga", 0.3339, 0.0008, 0.5546], ["Ga", 0.1671, 0.1671, 0.5549], ["Ga", 0.3339, 0.5, 0.5535], ["Ga", 0.5003, 0.8346, 0.5539], ["Ga", 0.499, 0.332, 0.5546], ["Ga", 0.6653, 0.6661, 0.5536], ["Ga", 0.8335, 0.001, 0.554], ["Ga", 0.6672, 0.1666, 0.5539], ["Ga", 0.8336, 0.4996, 0.5541], ["Ga", 0.0011, 0.8338, 0.554], ["Ga", 0.9995, 0.3333, 0.5547], ["N", 0.0, 0.5, 0.54], ["N", 0.1667, 0.8333, 0.54], ["N", 0.0, 0.0, 0.54], ["N", 0.1667, 0.3333, 0.54], ["N", 0.3333, 0.6667, 0.54], ["N", 0.3333, 0.1667, 0.54], ["N", 0.5, 0.5, 0.54], ["N", 0.6667, 0.8333, 0.54], ["N", 0.5, 0.0, 0.54], ["N", 0.6667, 0.3333, 0.54], ["N", 0.8333, 0.6667, 0.54], ["N", 0.8333, 0.1667, 0.54], ["Ga", 0.0, 0.5, 0.4974], ["Ga", 0.1667, 0.8333, 0.4974], ["Ga", 0.0, 0.0, 0.4974], ["Ga", 0.1667, 0.3333, 0.4974], ["Ga", 0.3333, 0.6667, 0.4974], ["Ga", 0.3333, 0.1667, 0.4974], ["Ga", 0.5, 0.5, 0.4974], ["Ga", 0.6667, 0.8333, 0.4974], ["Ga", 0.5, 0.0, 0.4974], ["Ga", 0.6667, 0.3333, 0.4974], ["Ga", 0.8333, 0.6667, 0.4974], ["Ga", 0.8333, 0.1667, 0.4974], ["N", 0.1667, 0.6667, 0.4835], ["N", 0.3333, 1.0, 0.4835], ["N", 0.1667, 0.1667, 0.4835], ["N", 0.3333, 0.5, 0.4835], ["N", 0.5, 0.8333, 0.4835], ["N", 0.5, 0.3333, 0.4835], ["N", 0.6667, 0.6667, 0.4835], ["N", 0.8333, 1.0, 0.4835], ["N", 0.6667, 0.1667, 0.4835], ["N", 0.8333, 0.5, 0.4835], ["N", 0.0, 0.8333, 0.4835], ["N", 1.0, 0.3333, 0.4835], ["Ga", 0.1667, 0.6667, 0.4409], ["Ga", 0.3333, 1.0, 0.4409], ["Ga", 0.1667, 0.1667, 0.4409], ["Ga", 0.3333, 0.5, 0.4409], ["Ga", 0.5, 0.8333, 0.4409], ["Ga", 0.5, 0.3333, 0.4409], ["Ga", 0.6667, 0.6667, 0.4409], ["Ga", 0.8333, 1.0, 0.4409], ["Ga", 0.6667, 0.1667, 0.4409], ["Ga", 0.8333, 0.5, 0.4409], ["Ga", 0.0, 0.8333, 0.4409], ["Ga", 1.0, 0.3333, 0.4409], ["N", 0.0, 0.5, 0.427], ["N", 0.1667, 0.8333, 0.427], ["N", 0.0, 0.0, 0.427], ["N", 0.1667, 0.3333, 0.427], ["N", 0.3333, 0.6667, 0.427], ["N", 0.3333, 0.1667, 0.427], ["N", 0.5, 0.5, 0.427], ["N", 0.6667, 0.8333, 0.427], ["N", 0.5, 0.0, 0.427], ["N", 0.6667, 0.3333, 0.427], ["N", 0.8333, 0.6667, 0.427], ["N", 0.8333, 0.1667, 0.427], ["Ga", 0.0, 0.5, 0.3844], ["Ga", 0.1667, 0.8333, 0.3844], ["Ga", 0.0, 0.0, 0.3844], ["Ga", 0.1667, 0.3333, 0.3844], ["Ga", 0.3333, 0.6667, 0.3844], ["Ga", 0.3333, 0.1667, 0.3844], ["Ga", 0.5, 0.5, 0.3844], ["Ga", 0.6667, 0.8333, 0.3844], ["Ga", 0.5, 0.0, 0.3844], ["Ga", 0.6667, 0.3333, 0.3844], ["Ga", 0.8333, 0.6667, 0.3844], ["Ga", 0.8333, 0.1667, 0.3844], ["N", 0.1667, 0.6667, 0.3705], ["N", 0.3333, 1.0, 0.3705], ["N", 0.1667, 0.1667, 0.3705], ["N", 0.3333, 0.5, 0.3705], ["N", 0.5, 0.8333, 0.3705], ["N", 0.5, 0.3333, 0.3705], ["N", 0.6667, 0.6667, 0.3705], ["N", 0.8333, 1.0, 0.3705], ["N", 0.6667, 0.1667, 0.3705], ["N", 0.8333, 0.5, 0.3705], ["N", 0.0, 0.8333, 0.3705], ["N", 1.0, 0.3333, 0.3705], ["H", 0.3333, 1.0, 0.3483], ["H", 0.1667, 0.1667, 0.3483], ["H", 0.3333, 0.5, 0.3483], ["H", 0.5, 0.8333, 0.3483], ["H", 0.6667, 0.6667, 0.3483], ["H", 0.6667, 0.1667, 0.3483], ["H", 0.8333, 0.5, 0.3483], ["H", 0.0, 0.8333, 0.3483], ["H", 1.0, 0.3333, 0.3483], ["Ga", 0.0048, 0.4965, 0.0028], ["Ga", 0.1655, 0.8329, 0.9995], ["Ga", 0.0044, 0.0021, 0.9976], ["Ga", 0.1628, 0.3308, 0.9988], ["Ga", 0.3321, 0.6679, 0.0029], ["Ga", 0.3387, 0.1659, 0.9973], ["Ga", 0.4896, 0.4925, 0.0012], ["Ga", 0.6606, 0.83, 0.9981], ["Ga", 0.4965, 0.9946, 0.9988], ["Ga", 0.6716, 0.3319, 0.999], ["Ga", 0.821, 0.6586, 0.0007], ["Ga", 0.8329, 0.1628, 0.0006], ["N", 0.1653, 0.6696, 0.015], ["N", 0.333, 0.9992, 0.0133], ["N", 0.1716, 0.1672, 0.012], ["N", 0.3245, 0.4959, 0.015], ["N", 0.5018, 0.8357, 0.0149], ["N", 0.5033, 0.3295, 0.0133], ["N", 0.6573, 0.663, 0.0139], ["N", 0.8342, 0.9944, 0.0122], ["N", 0.6637, 0.1619, 0.013], ["N", 0.8348, 0.4981, 0.014], ["N", 0.9944, 0.8301, 0.012], ["N", 0.9992, 0.3269, 0.0155], ["Ga", 0.1666, 0.6678, 0.057], ["Ga", 0.3339, 0.0003, 0.0559], ["Ga", 0.1679, 0.1672, 0.0554], ["Ga", 0.3315, 0.4989, 0.0569], ["Ga", 0.5013, 0.8347, 0.0567], ["Ga", 0.5004, 0.3321, 0.0559], ["Ga", 0.665, 0.6668, 0.0563], ["Ga", 0.8335, 0.9987, 0.0555], ["Ga", 0.6657, 0.1659, 0.0559], ["Ga", 0.8331, 0.4995, 0.0565], ["Ga", 0.9993, 0.8332, 0.0556], ["Ga", 0.0005, 0.3322, 0.0571], ["N", 0.0, 0.5, 0.0704], ["N", 0.1667, 0.8333, 0.0704], ["N", 0.0, 0.0, 0.0704], ["N", 0.1667, 0.3333, 0.0704], ["N", 0.3333, 0.6667, 0.0704], ["N", 0.3333, 0.1667, 0.0704], ["N", 0.5, 0.5, 0.0704], ["N", 0.6667, 0.8333, 0.0704], ["N", 0.5, 0.0, 0.0704], ["N", 0.6667, 0.3333, 0.0704], ["N", 0.8333, 0.6667, 0.0704], ["N", 0.8333, 0.1667, 0.0704], ["Ga", 0.0, 0.5, 0.113], ["Ga", 0.1667, 0.8333, 0.113], ["Ga", 0.0, 0.0, 0.113], ["Ga", 0.1667, 0.3333, 0.113], ["Ga", 0.3333, 0.6667, 0.113], ["Ga", 0.3333, 0.1667, 0.113], ["Ga", 0.5, 0.5, 0.113], ["Ga", 0.6667, 0.8333, 0.113], ["Ga", 0.5, 0.0, 0.113], ["Ga", 0.6667, 0.3333, 0.113], ["Ga", 0.8333, 0.6667, 0.113], ["Ga", 0.8333, 0.1667, 0.113], ["N", 0.1667, 0.6667, 0.1269], ["N", 0.3333, 1.0, 0.1269], ["N", 0.1667, 0.1667, 0.1269], ["N", 0.3333, 0.5, 0.1269], ["N", 0.5, 0.8333, 0.1269], ["N", 0.5, 0.3333, 0.1269], ["N", 0.6667, 0.6667, 0.1269], ["N", 0.8333, 1.0, 0.1269], ["N", 0.6667, 0.1667, 0.1269], ["N", 0.8333, 0.5, 0.1269], ["N", 0.0, 0.8333, 0.1269], ["N", 1.0, 0.3333, 0.1269], ["Ga", 0.1667, 0.6667, 0.1695], ["Ga", 0.3333, 1.0, 0.1695], ["Ga", 0.1667, 0.1667, 0.1695], ["Ga", 0.3333, 0.5, 0.1695], ["Ga", 0.5, 0.8333, 0.1695], ["Ga", 0.5, 0.3333, 0.1695], ["Ga", 0.6667, 0.6667, 0.1695], ["Ga", 0.8333, 1.0, 0.1695], ["Ga", 0.6667, 0.1667, 0.1695], ["Ga", 0.8333, 0.5, 0.1695], ["Ga", 0.0, 0.8333, 0.1695], ["Ga", 1.0, 0.3333, 0.1695], ["N", 0.0, 0.5, 0.1834], ["N", 0.1667, 0.8333, 0.1834], ["N", 0.0, 0.0, 0.1834], ["N", 0.1667, 0.3333, 0.1834], ["N", 0.3333, 0.6667, 0.1834], ["N", 0.3333, 0.1667, 0.1834], ["N", 0.5, 0.5, 0.1834], ["N", 0.6667, 0.8333, 0.1834], ["N", 0.5, 0.0, 0.1834], ["N", 0.6667, 0.3333, 0.1834], ["N", 0.8333, 0.6667, 0.1834], ["N", 0.8333, 0.1667, 0.1834], ["Ga", 0.0, 0.5, 0.226], ["Ga", 0.1667, 0.8333, 0.226], ["Ga", 0.0, 0.0, 0.226], ["Ga", 0.1667, 0.3333, 0.226], ["Ga", 0.3333, 0.6667, 0.226], ["Ga", 0.3333, 0.1667, 0.226], ["Ga", 0.5, 0.5, 0.226], ["Ga", 0.6667, 0.8333, 0.226], ["Ga", 0.5, 0.0, 0.226], ["Ga", 0.6667, 0.3333, 0.226], ["Ga", 0.8333, 0.6667, 0.226], ["Ga", 0.8333, 0.1667, 0.226], ["N", 0.1667, 0.6667, 0.2399], ["N", 0.3333, 1.0, 0.2399], ["N", 0.1667, 0.1667, 0.2399], ["N", 0.3333, 0.5, 0.2399], ["N", 0.5, 0.8333, 0.2399], ["N", 0.5, 0.3333, 0.2399], ["N", 0.6667, 0.6667, 0.2399], ["N", 0.8333, 1.0, 0.2399], ["N", 0.6667, 0.1667, 0.2399], ["N", 0.8333, 0.5, 0.2399], ["N", 0.0, 0.8333, 0.2399], ["N", 1.0, 0.3333, 0.2399], ["H", 0.3333, 1.0, 0.2621], ["H", 0.1667, 0.1667, 0.2621], ["H", 0.3333, 0.5, 0.2621], ["H", 0.5, 0.8333, 0.2621], ["H", 0.6667, 0.6667, 0.2621], ["H", 0.6667, 0.1667, 0.2621], ["H", 0.8333, 0.5, 0.2621], ["H", 0.0, 0.8333, 0.2621], ["H", 1.0, 0.3333, 0.2621], ["O", 0.3946, 0.6669, 0.6488], ["O", 0.1938, 0.6612, 0.7923], ["Be", 0.2742, 0.9773, 0.8129], ["Y", 0.5091, 0.7037, 0.7984], ["Y", 0.7219, 0.7294, 0.9276], ["Y", 0.8013, 0.507, 0.6768], ["Y", 0.8592, 0.9657, 0.7664], ["O", 0.0236, 0.5452, 0.6517], ["Y", 0.453, 0.2902, 0.8215], ["O", 0.6638, 0.4582, 0.8025], ["Y", 0.5992, 0.0499, 0.7804], ["Y", 0.9735, 0.7271, 0.8766], ["Y", 0.4498, 0.0279, 0.8734], ["O", 0.9831, 0.3858, 0.7778], ["O", 0.6754, 0.3209, 0.6497], ["O", 0.1946, 0.3894, 0.649], ["O", 0.4392, 0.7618, 0.9149], ["O", 0.3343, 0.9505, 0.7838], ["O", 0.9062, 0.3406, 0.9184], ["Y", 0.3928, 0.6567, 0.7253], ["Be", 0.6929, 0.399, 0.8768], ["O", 0.3115, 0.0017, 0.9118], ["Be", 0.9037, 0.7941, 0.8231], ["O", 0.4426, 0.8116, 0.7644], ["Be", 0.5659, 0.8506, 0.8971], ["O", 0.8699, 0.6458, 0.8333], ["O", 0.2186, 0.6875, 0.692], ["Y", 0.0999, 0.1065, 0.8401], ["O", 0.5847, 0.2519, 0.8978], ["O", 0.9198, 0.7188, 0.7023], ["O", 0.6317, 0.0111, 0.8904], ["O", 0.4776, 0.9692, 0.9569], ["Y", 0.6359, 0.4671, 0.7542], ["Y", 0.6914, 0.1621, 0.9289], ["O", 0.6325, 0.822, 0.9578], ["O", 0.6881, 0.337, 0.9577], ["O", 0.6552, 0.7849, 0.8861], ["O", 0.0856, 0.1332, 0.755], ["O", 0.962, 0.7945, 0.921], ["O", 0.0502, 0.0239, 0.9563], ["O", 0.4837, 0.8394, 0.843], ["O", 0.5277, 0.0317, 0.6508], ["O", 0.2311, 0.368, 0.7895], ["O", 0.5293, 0.841, 0.695], ["Be", 0.8534, 0.7884, 0.7195], ["Be", 0.6943, 0.5625, 0.8311], ["O", 0.8078, 0.6736, 0.6481], ["Y", 0.5277, 0.3607, 0.9338], ["Be", 0.3548, 0.5067, 0.6596], ["O", 0.9296, 0.893, 0.8493], ["O", 0.363, 0.1431, 0.9563], ["Be", 0.8755, 0.7188, 0.7708], ["O", 0.1234, 0.3097, 0.9567], ["Y", 0.8919, 0.5359, 0.9379], ["Be", 0.5922, 0.234, 0.7174], ["Y", 0.7192, 0.91, 0.8476], ["O", 0.235, 0.2151, 0.9166], ["Be", 0.9735, 0.3247, 0.95], ["Y", 0.8539, 0.291, 0.7376], ["O", 0.7824, 0.2163, 0.8107], ["Be", 0.0734, 0.1631, 0.7217], ["O", 0.1751, 0.8629, 0.9592], ["Be", 0.1289, 0.5212, 0.7724], ["O", 0.1922, 0.899, 0.7206], ["O", 0.7906, 0.3608, 0.855], ["O", 0.772, 0.7291, 0.7489], ["O", 0.3372, 0.4845, 0.6952], ["Be", 0.8101, 0.8117, 0.653], ["Be", 0.4705, 0.8123, 0.9481], ["Y", 0.1046, 0.4339, 0.6864], ["Be", 0.6736, 0.183, 0.6616], ["O", 0.196, 0.1591, 0.7069], ["O", 0.5381, 0.1527, 0.8323], ["Be", 0.0626, 0.8923, 0.9444], ["O", 0.9865, 0.2286, 0.7098], ["O", 0.8443, 0.1801, 0.9613], ["Y", 0.2529, 0.6995, 0.8416], ["Be", 0.9497, 0.2755, 0.8064], ["O", 0.8975, 0.5942, 0.7657], ["Be", 0.7004, 0.2341, 0.8358], ["O", 0.4684, 0.4657, 0.6498], ["O", 0.9322, 0.4664, 0.7072], ["O", 0.3457, 0.6825, 0.9641], ["O", 0.1779, 0.5501, 0.741], ["O", 0.4255, 0.4349, 0.9645], ["Y", 0.8773, 0.476, 0.8083], ["Be", 0.212, 0.4336, 0.8184], ["Y", 0.0133, 0.3827, 0.8767], ["O", 0.9495, 0.9533, 0.6498], ["Y", 0.3274, 0.5225, 0.9349], ["Y", 0.276, 0.0861, 0.7501], ["O", 0.2484, 0.9009, 0.8429], ["Be", 0.5286, 0.7777, 0.6644], ["O", 0.6787, 0.8323, 0.6517], ["O", 0.3449, 0.5592, 0.8297], ["O", 0.0876, 0.6164, 0.8737], ["O", 0.1839, 0.8359, 0.6528], ["O", 0.6484, 0.2572, 0.7527], ["O", 0.5998, 0.4496, 0.8558], ["Y", 0.0981, 0.9607, 0.682], ["Be", 0.3126, 0.8031, 0.7786], ["Y", 0.3992, 0.3036, 0.6847], ["O", 0.0442, 0.1982, 0.8751], ["O", 0.4682, 0.559, 0.7605], ["O", 0.8972, 0.9421, 0.7128], ["O", 0.0178, 0.4773, 0.9637], ["O", 0.5245, 0.5379, 0.9139], ["O", 0.6808, 0.1797, 0.6978], ["Be", 0.3341, 0.9717, 0.9461], ["O", 0.0638, 0.3999, 0.8286], ["Be", 0.1438, 0.6882, 0.6636], ["O", 0.8089, 0.1646, 0.6519], ["Y", 0.0639, 0.6721, 0.7284], ["Y", 0.7708, 0.0328, 0.6915], ["Be", 0.3617, 0.4092, 0.77], ["Y", 0.476, 0.5497, 0.8682], ["Y", 0.3885, 0.9427, 0.6875], ["O", 0.7758, 0.6211, 0.9616], ["O", 0.2443, 0.4492, 0.8906], ["O", 0.9863, 0.1506, 0.8038], ["O", 0.2494, 0.1013, 0.8078], ["Be", 0.2087, 0.2883, 0.8852], ["O", 0.6899, 0.919, 0.7989], ["O", 0.7889, 0.5366, 0.8977], ["Be", 0.109, 0.2208, 0.782], ["O", 0.7473, 0.0623, 0.7464], ["O", 0.94, 0.8415, 0.7918], ["O", 0.4157, 0.3069, 0.7671], ["Be", 0.2874, 0.1146, 0.9249], ["O", 0.3058, 0.2891, 0.8565], ["O", 0.2965, 0.1292, 0.6536], ["O", 0.6451, 0.6795, 0.8298], ["O", 0.4309, 0.1322, 0.7134], ["Be", 0.1264, 0.1797, 0.9429], ["O", 0.6174, 0.3992, 0.7081]]}, "definitions": "The barrier for holes is the channel's valence edge less the insulator's, and that for electrons is the insulator's conduction edge less the channel's. By our own rule, the glass's valence edge passes over one filled level for every 20 anions, which in oxides usually puts it 0.2 to 0.7 eV under the highest, and with nitrogen can put it further. Its conduction edge passes over up to as many empty levels that are spread over fewer than ten atoms.", "run_times": ["r²SCAN and HSE06 on the channel's crystal (4 atoms): 11 s on 16 vCPUs (Intel Xeon).", "melt, quench and vibrations of the glass with PET-MAD, 6 runs (117 atoms): 1,626 to 2,444 s each on 4 vCPUs (AMD EPYC).", "r²SCAN relaxation of the glass in the DFT code, 6 runs (117 atoms): 111 to 686 s each on 16 vCPUs (AMD EPYC, Intel Xeon).", "levels of the glass in the DFT code, once with HSE06 and twice with dielectric-dependent PBE0, 6 runs (117 atoms): 167 to 436 s each on 16 vCPUs (AMD EPYC, Intel Xeon).", "melt and quench of the insulator on the channel with PET-MAD, 10 runs (303 atoms): 709 to 1,813 s each on 16 vCPUs (AMD EPYC, Intel Xeon).", "r²SCAN relaxation of the stack in the DFT code, 10 runs (393 atoms): 286 to 1,005 s each on 16 vCPUs (AMD EPYC, Intel Xeon)."]}